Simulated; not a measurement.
{"material": "amorphous SiO₂/largely crystalline HfO₂ with an oxide layer of 75% Al and 25% V", "family": "dipole layers between amorphous silica and largely crystalline hafnia", "design": {"dopant": "V", "codopant": "Al", "share": 75}, "added_cations_1e14_per_cm2": {"Al": 5.44, "V": 1.81}, "method": "Learned potentials made this structure. NEP89 quenched the two films, and PET-MAD relaxed them, and then, with every mass set to 25 u, melted the middle of the stack at 5000 K, held it at 3200 K for 4.5 ps, cooled it to 1400 K in 9 ps and then to 100 K, and relaxed it. r²SCAN at 500 eV (PAW, Γ point, dipole correction) then relaxed it for up to 12 steps, towards 0.12 eV/Å. Atoms tagged 0 stayed where the potentials put them, and those tagged 2 moved as one body. The undoped stacks' and crystalline oxides' values were calculated beforehand in the DFT code, with the same PAW files. A threshold shift is the vacuum step of a blank, which is the same stack with a layer of HfO₂, less this stack's.", "check_against_measurements": "This method missed its check: for six elements, differences between mean shifts were 0.32 V off, where 0.25 was allowed and predicting no change gives 0.44. That supports a large change's direction, and not its size. The other quantities are unchecked. Measured with Al alone, in other stacks: +40 mV for each 10¹⁴/cm² (Suarez-Segovia et al., IEEE Electron Device Letters), and +0.12 V for 0.56 nm of its oxide (Zheng et al., IEEE Transactions on Electron Devices, 2022). No measured shift was compared for V.", "limits": "There is no silicon channel, gate metal or fixed charge, and the layer was put at the interface by hand. The potentials have no explicit long-range electrostatics. PET-MAD's energies favour large dipoles more than r²SCAN's do, so it probably exaggerates differences between layers. The slab's free faces can set its gap. The melt's height is fixed by an assumed volume for each oxide, which the added thickness mostly repeats.", "note": "This is one small glass. Its step scatters from glass to glass by 0.6 to 1.2 V, depending on the layer, so only the mean of many is a prediction. A state's shares are as the DFT code divides it among the atoms, and another division would give other shares.", "zero_of_the_shifts": "The blank only adds HfO₂ to HfO₂, which should shift nothing, yet its vacuum step lies 0.26 ± 0.05 V from that of the stack with no layer, for an unknown cause. So the zero of these shifts is unsure by about that much, and those from the blank were mostly more negative than the measured ones.", "threshold_shift_of_all_cells_V": {"mean": 0.284, "standard_error": 0.077, "cells": 127, "mean_from_the_stack_with_no_layer": 0.555}, "r2SCAN": {"vacuum_step_hafnia_less_silica_eV": -3.596, "slab_gap_eV": 1.437, "highest_filled_state_shares": {"Si": 0.03, "O": 0.95, "Hf": 0.01, "V": 0.0, "Al": 0.01}, "lowest_empty_state_shares": {"Si": 0.0, "O": 0.27, "Hf": 0.03, "V": 0.69, "Al": 0.01}, "threshold_shift_V": 1.575, "largest_force_left_eV_per_angstrom": 0.077, "dopants": {"Al": {"effective_coordination_number": 4.15, "oxygen_bond_angstrom": 1.816, "share_of_its_oxygens_on_Si": 0.29, "share_of_its_oxygens_on_Hf": 0.57}, "V": {"effective_coordination_number": 3.45, "oxygen_bond_angstrom": 1.714, "share_of_its_oxygens_on_Si": 0.0, "share_of_its_oxygens_on_Hf": 0.67}}, "Si_O_Si_bridges": 44, "oxygens_on_one_Si": 8, "O_O_bonds": 0}, "structure_from_the_learned_potentials": {"cell_angstrom": [10.5, 10.5, 29.0], "elements": "Si O O Si O O Si O O O O O O O O O O O Si Si O Si O O O O Si Si O O Si O O Si Si O Si O Si Si O O O O Si Si O O O O O O O Si Si O O O Si Si Si O O Si O O O Si O O O Si O Hf Hf O Hf O O O Hf O O Hf O O O O O O Hf Hf Hf O O O O Hf O Hf Hf O O Hf Hf O O Hf O Hf Hf O Hf O Hf O Hf O O O O O Hf O O Hf O O O Hf O O O O O O O O O O O Hf O Hf O V Al O O O Al O O Al O Al O O Al O O O O V Al O", "tags": "1101100101110010011011110110010001000101000001111001001000110110100010101112221221122122211212112222111212211222211211112211221211212112212211121111111111111111111111", "positions_angstrom": [[4.07, 0.3, 14.915], [3.495, 6.594, 9.896], [6.627, 9.704, 5.481], [10.213, 0.984, 11.322], [0.64, 1.645, 17.727], [6.718, 4.893, 7.675], [4.509, 2.993, 8.388], [5.887, 2.927, 9.234], [7.6, 8.615, 7.773], [1.182, 9.623, 14.897], [3.313, 4.919, 13.885], [7.985, 9.63, 9.98], [5.556, 5.339, 5.338], [1.045, 4.351, 5.999], [4.299, 10.044, 9.99], [8.348, 3.036, 8.338], [1.243, 9.675, 5.612], [7.548, 4.616, 10.285], [2.807, 7.571, 10.981], [0.204, 8.68, 6.389], [4.039, 8.279, 11.791], [7.744, 9.911, 11.562], [3.046, 0.674, 13.707], [8.276, 6.894, 9.428], [4.457, 6.346, 7.458], [8.698, 0.665, 11.873], [5.152, 9.084, 10.954], [7.862, 9.688, 6.558], [9.864, 2.401, 6.302], [10.07, 4.92, 9.622], [4.021, 10.445, 8.498], [7.293, 3.114, 5.89], [2.915, 6.08, 5.365], [0.517, 3.61, 9.89], [3.371, 5.82, 8.52], [4.822, 3.277, 6.809], [7.117, 3.914, 8.919], [0.225, 0.096, 10.057], [1.555, 5.878, 6.254], [8.801, 5.641, 10.298], [3.652, 4.265, 8.938], [3.831, 10.454, 5.377], [1.917, 5.953, 7.836], [3.85, 1.557, 8.587], [6.113, 4.17, 6.336], [1.429, 0.552, 14.035], [5.99, 8.049, 10.002], [9.147, 6.101, 11.806], [6.143, 10.036, 11.826], [1.891, 1.73, 6.23], [5.171, 9.845, 7.516], [0.665, 0.676, 12.605], [8.015, 0.734, 7.047], [0.844, 2.901, 6.735], [9.507, 7.674, 12.047], [9.223, 9.119, 5.88], [2.683, 10.059, 7.662], [0.941, 3.118, 8.348], [0.532, 9.073, 9.625], [7.441, 8.26, 9.304], [2.395, 0.167, 6.176], [1.602, 4.024, 11.023], [8.156, 8.542, 12.315], [8.362, 2.306, 6.868], [2.03, 8.654, 10.051], [4.749, 7.971, 5.459], [0.517, 7.113, 5.997], [4.431, 6.442, 5.843], [10.167, 8.149, 10.635], [0.293, 8.938, 7.996], [10.167, 2.464, 10.693], [5.069, 9.499, 5.917], [1.374, 7.086, 15.596], [6.7, 2.071, 19.563], [9.376, 7.328, 17.874], [3.756, 9.117, 21.843], [4.874, 7.368, 22.131], [6.239, 0.366, 23.604], [9.972, 3.959, 16.946], [3.755, 5.622, 21.843], [4.871, 0.367, 22.129], [4.756, 4.13, 16.436], [9.273, 7.79, 16.03], [7.537, 9.111, 23.232], [3.756, 2.12, 21.841], [2.505, 7.516, 19.765], [9.007, 5.614, 21.843], [6.283, 2.112, 21.645], [8.681, 0.361, 23.654], [3.049, 2.168, 18.199], [1.695, 4.995, 12.82], [2.289, 9.116, 23.236], [1.375, 5.713, 19.565], [3.432, 3.869, 23.655], [0.446, 4.943, 14.323], [5.115, 3.617, 19.964], [8.681, 3.86, 23.653], [4.871, 3.87, 22.129], [8.686, 7.363, 23.66], [7.534, 2.111, 23.23], [3.985, 0.261, 18.096], [10.391, 7.868, 13.312], [1.029, 1.789, 14.982], [2.286, 2.118, 23.231], [4.014, 7.376, 18.258], [0.99, 3.868, 23.605], [9.008, 9.111, 21.842], [1.234, 9.073, 19.518], [3.796, 6.795, 16.264], [10.125, 7.363, 22.135], [10.121, 3.863, 22.13], [1.037, 9.106, 21.652], [7.536, 5.612, 23.232], [0.002, 0.428, 19.997], [6.498, 9.207, 19.603], [3.438, 7.37, 23.662], [1.496, 1.937, 19.576], [2.717, 8.929, 17.607], [5.27, 7.359, 20.018], [5.222, 0.412, 19.999], [6.285, 9.109, 21.648], [6.244, 7.363, 23.605], [3.943, 3.928, 18.415], [5.566, 5.672, 18.105], [6.24, 3.866, 23.603], [2.286, 5.618, 23.235], [2.563, 0.166, 19.597], [1.033, 2.111, 21.647], [7.569, 3.996, 19.761], [9.388, 0.509, 17.95], [6.284, 5.613, 21.647], [8.536, 2.324, 18.466], [1.034, 5.612, 21.649], [10.256, 4.066, 19.746], [3.255, 0.934, 16.258], [3.432, 0.369, 23.654], [9.006, 2.11, 21.839], [0.407, 6.026, 17.757], [0.995, 7.362, 23.61], [0.99, 0.368, 23.605], [7.797, 0.193, 19.367], [6.813, 5.846, 19.607], [7.767, 7.636, 19.205], [10.122, 0.362, 22.13], [10.294, 9.166, 18.066], [6.503, 4.801, 16.54], [0.109, 8.165, 14.945], [3.013, 5.639, 18.39], [5.715, 1.656, 17.811], [2.262, 3.835, 19.823], [0.729, 5.247, 16.024], [5.538, 0.948, 15.035], [5.277, 9.124, 18.036], [2.736, 8.247, 15.801], [8.102, 0.56, 16.519], [1.871, 2.216, 16.438], [1.916, 6.768, 12.021], [6.63, 5.765, 15.321], [6.668, 1.532, 16.217], [7.189, 3.274, 16.168], [10.426, 7.328, 19.968], [2.163, 4.096, 16.379], [4.029, 9.218, 15.155], [9.13, 3.952, 18.375], [3.547, 5.123, 15.564], [8.109, 5.474, 17.84]]}, "structure_after_r2SCAN": {"cell_angstrom": [10.5, 10.5, 29.0], "elements": "Si O O Si O O Si O O O O O O O O O O O Si Si O Si O O O O Si Si O O Si O O Si Si O Si O Si Si O O O O Si Si O O O O O O O Si Si O O O Si Si Si O O Si O O O Si O O O Si O Hf Hf O Hf O O O Hf O O Hf O O O O O O Hf Hf Hf O O O O Hf O Hf Hf O O Hf Hf O O Hf O Hf Hf O Hf O Hf O Hf O O O O O Hf O O Hf O O O Hf O O O O O O O O O O O Hf O Hf O V Al O O O Al O O Al O Al O O Al O O O O V Al O", "tags": "1101100101110010011011110110010001000101000001111001001000110110100010101112221221122122211212112222111212211222211211112211221211212112212211121111111111111111111111", "positions_angstrom": [[4.674, 0.566, 14.498], [3.561, 6.623, 9.882], [6.627, 9.704, 5.481], [10.361, 1.002, 11.28], [1.267, 1.926, 17.365], [6.718, 4.893, 7.675], [4.509, 2.993, 8.388], [5.882, 2.941, 9.247], [7.6, 8.615, 7.773], [1.835, 9.757, 14.585], [3.741, 5.071, 13.54], [8.052, 9.669, 9.978], [5.556, 5.339, 5.338], [1.045, 4.351, 5.999], [4.371, 10.104, 10.001], [8.348, 3.036, 8.338], [1.243, 9.675, 5.612], [7.577, 4.615, 10.292], [2.896, 7.645, 10.926], [0.204, 8.68, 6.389], [4.097, 8.35, 11.792], [7.859, 9.916, 11.568], [3.575, 0.87, 13.324], [8.287, 6.907, 9.467], [4.457, 6.346, 7.458], [8.916, 0.582, 11.949], [5.232, 9.159, 10.966], [7.862, 9.688, 6.558], [9.864, 2.401, 6.302], [10.094, 4.936, 9.632], [4.021, 10.445, 8.498], [7.293, 3.114, 5.89], [2.915, 6.08, 5.365], [0.535, 3.624, 9.857], [3.371, 5.82, 8.52], [4.822, 3.277, 6.809], [7.117, 3.914, 8.919], [0.303, 0.127, 10.0], [1.555, 5.878, 6.254], [8.824, 5.648, 10.317], [3.652, 4.265, 8.938], [3.831, 10.454, 5.377], [1.917, 5.953, 7.836], [3.85, 1.557, 8.587], [6.113, 4.17, 6.336], [1.971, 0.721, 13.719], [6.048, 8.107, 10.034], [9.246, 6.134, 11.814], [6.252, 10.086, 11.852], [1.891, 1.73, 6.23], [5.171, 9.845, 7.516], [1.003, 0.768, 12.436], [8.015, 0.734, 7.047], [0.844, 2.901, 6.735], [9.609, 7.716, 11.972], [9.223, 9.119, 5.88], [2.683, 10.059, 7.662], [0.941, 3.118, 8.348], [0.597, 9.098, 9.578], [7.49, 8.289, 9.31], [2.395, 0.167, 6.176], [1.699, 4.02, 10.916], [8.218, 8.508, 12.273], [8.362, 2.306, 6.868], [2.107, 8.72, 10.014], [4.749, 7.971, 5.459], [0.517, 7.113, 5.997], [4.431, 6.442, 5.843], [10.221, 8.147, 10.534], [0.293, 8.938, 7.996], [10.208, 2.492, 10.708], [5.069, 9.499, 5.917], [1.937, 7.293, 15.256], [7.325, 2.363, 19.169], [10.006, 7.605, 17.611], [4.419, 9.426, 21.464], [5.537, 7.677, 21.752], [6.902, 0.674, 23.225], [10.605, 4.215, 16.682], [4.418, 5.931, 21.464], [5.534, 0.676, 21.75], [5.374, 4.456, 16.008], [9.842, 8.076, 15.798], [8.2, 9.42, 22.853], [4.419, 2.428, 21.462], [3.153, 7.826, 19.37], [9.67, 5.923, 21.464], [6.946, 2.42, 21.266], [9.344, 0.67, 23.275], [3.678, 2.451, 17.811], [2.016, 5.022, 12.619], [2.952, 9.424, 22.857], [2.051, 6.015, 19.202], [4.095, 4.178, 23.276], [0.831, 5.09, 14.151], [5.757, 3.949, 19.554], [9.344, 4.169, 23.274], [5.534, 4.179, 21.75], [9.349, 7.672, 23.281], [8.197, 2.419, 22.851], [4.609, 0.551, 17.676], [10.591, 8.155, 13.106], [1.62, 1.972, 14.671], [2.949, 2.426, 22.852], [4.639, 7.686, 17.816], [1.653, 4.177, 23.226], [9.671, 9.42, 21.463], [1.893, 9.392, 19.13], [4.367, 7.086, 15.848], [10.788, 7.672, 21.756], [10.784, 4.171, 21.751], [1.7, 9.415, 21.273], [8.199, 5.921, 22.853], [0.65, 0.736, 19.635], [7.113, 9.495, 19.222], [4.101, 7.679, 23.283], [2.13, 2.24, 19.194], [3.326, 9.238, 17.218], [5.889, 7.652, 19.627], [5.869, 0.717, 19.619], [6.948, 9.418, 21.269], [6.907, 7.672, 23.226], [4.568, 4.219, 17.987], [6.208, 5.992, 17.658], [6.903, 4.175, 23.224], [2.949, 5.927, 22.856], [3.217, 0.476, 19.215], [1.696, 2.42, 21.268], [8.208, 4.285, 19.423], [10.002, 0.792, 17.558], [6.947, 5.922, 21.268], [9.17, 2.596, 18.147], [1.697, 5.92, 21.27], [10.909, 4.334, 19.435], [3.889, 1.237, 15.856], [4.095, 0.678, 23.275], [9.669, 2.419, 21.46], [1.032, 6.291, 17.449], [1.658, 7.671, 23.231], [1.653, 0.676, 23.226], [8.427, 0.454, 18.961], [7.401, 6.118, 19.207], [8.383, 7.915, 18.884], [10.785, 0.671, 21.751], [10.927, 9.466, 17.721], [7.133, 5.1, 16.118], [0.642, 8.355, 14.651], [3.672, 5.941, 18.023], [6.348, 1.953, 17.408], [2.922, 4.13, 19.43], [1.325, 5.502, 15.753], [6.133, 1.245, 14.622], [5.908, 9.421, 17.648], [3.272, 8.55, 15.37], [8.727, 0.877, 16.132], [2.493, 2.487, 16.076], [1.985, 6.829, 11.945], [7.312, 6.065, 14.904], [7.288, 1.832, 15.788], [7.809, 3.566, 15.767], [11.084, 7.64, 19.618], [2.784, 4.36, 16.076], [4.636, 9.499, 14.808], [9.751, 4.232, 18.085], [4.122, 5.412, 15.157], [8.746, 5.747, 17.507]]}, "run_times": ["melt and quench of 2 cells with the learned potential PET-MAD, 64 runs (166 atoms): 2,394 to 5,449 s each on 4 vCPUs (AMD EPYC, Intel Xeon).", "r²SCAN relaxation, 128 runs (166 atoms): 111 to 646 s each on 16 vCPUs (AMD EPYC, Intel Xeon).", "HSE06 single point, 4 runs (166 atoms): 408 to 1,117 s each on 16 vCPUs (AMD EPYC, Intel Xeon)."]}